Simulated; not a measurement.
{"formula": "Sc2Zr2SbAs", "space_group": "I4mm", "property": "relaxed structure and formation energy", "method": {"name": "r²SCAN", "program": "dft", "known_error": "On compounds other than oxides and halides in our tests, it missed measured formation enthalpies by 0.06 eV per atom and volumes by 1.6% on average. Its competing phases and elements may have used any of our builds. Put on one zero, their energies agreed within 0.13 meV per atom in nine of ten, but about one magnetic run in fifty ended in another state."}, "notes": ["A learned potential took the relaxation's first steps, and DFT finished it. No distortion of lower symmetry was looked for, except any that an order of spins or orbitals brings, so the crystal may be unstable against one.", "The values with spin–orbit coupling rest on a further run, with no atom moved. All the others leave it out.", "The hull is built from a list of measured and predicted phases of these elements, in the same method. Most of those were relaxed by a learned potential and then loosely by DFT, which in a few left the potential's cell as it was.", "In our tests the cohesive energies of 22 transition metals missed by 0.4 eV per atom on average, and a compound carries its elements' errors in proportion.", "The states at the Fermi level are averaged over about 0.1 eV.", "A label such as Sc1 counts that element's sites, in the structure's order.", "Our list of phases has no other structure of this formula, so none was compared.", "This is the lowest state found from eight collinear starts."], "values": {"formation_energy_eV_per_atom": -0.928, "energy_above_hull_meV_per_atom": 61, "cohesive_energy_eV_per_atom": 5.07, "band_gap_eV": 0.0, "states_at_fermi_level_per_eV_per_atom": 0.98, "unenhanced_sommerfeld_coefficient_mJ_per_K2_per_mol_of_atoms": 2.3, "density_g_per_cm3": 6.05, "volume_Å3_per_atom": 21.47, "magnetic_order": "none", "formation_energy_with_spin_orbit_eV_per_atom": -0.927, "band_gap_with_spin_orbit_eV": 0.0, "states_at_fermi_level_with_spin_orbit_per_eV_per_atom": 0.98, "dimensions_of_bonding": 3, "is_polar": true, "nearest_neighbours_Å": {"Sc–As": 2.79, "Zr–Zr": 2.87, "Sc–Sb": 2.9}, "neighbours": {"Sc1": "1 Sb at 2.90 Å, 4 As at 2.92 Å, 4 Zr at 3.32 Å and 4 Sc at 3.66 Å", "Sc2": "1 As at 2.79 Å, 4 Sb at 2.94 Å, 4 Zr at 3.55 Å and 4 Sc at 3.66 Å", "Zr": "4 Zr at 2.87 Å, 2 As at 2.93 Å, 2 Sb at 3.05 Å and 4 Sc (2 at 3.32 and 2 at 3.55 Å)", "Sb": "5 Sc (1 at 2.90 and 4 at 2.94 Å) and 4 Zr at 3.05 Å", "As": "5 Sc (1 at 2.79 and 4 at 2.92 Å) and 4 Zr at 2.93 Å"}, "lowest_mixture_of_other_formulas": [{"formula": "Sc5Sb2As", "space_group": "Pnma", "share_of_atoms": 0.485, "formation_energy_eV_per_atom": -1.095, "structure_is_by_analogy": true}, {"formula": "Zr3As", "space_group": "P4_2/n", "share_of_atoms": 0.303, "formation_energy_eV_per_atom": -0.834, "structure_is_from": "the Materials Project"}, {"formula": "Zr5SbAs2", "space_group": "I4/mcm", "share_of_atoms": 0.121, "formation_energy_eV_per_atom": -1.062, "structure_is_by_analogy": true}, {"formula": "ScZrSb", "space_group": "P4/nmm", "share_of_atoms": 0.091, "formation_energy_eV_per_atom": -0.843, "structure_is_from": "our own calculations"}], "energy_above_that_mixture_meV_per_atom": 61}, "structure": {"cell": {"a": 4.063, "c": 15.611}, "sites": [["Sc", "2a", 0, 0, 0], ["Sc", "2a", 0, 0, 0.3547], ["Zr", "4b", 0, 0.5, 0.1682], ["Sb", "2a", 0, 0, 0.8141], ["As", "2a", 0, 0, 0.5331]], "relaxed_in": "r²SCAN", "before_relaxation": {"source": "a calculated one from the Open Quantum Materials Database", "space_group": "I4mm", "cell": {"a": 4.066, "c": 15.611}, "sites": [["Sc", "2a", 0, 0, 0], ["Sc", "2a", 0, 0, 0.3547], ["Zr", "4b", 0, 0.5, 0.168], ["Sb", "2a", 0, 0, 0.8139], ["As", "2a", 0, 0, 0.5331]]}}, "notes_on_the_results": {"notes": ["Through its 4 As, Sc1 shares edges with 4 Sc, and corners with 8 Sc (Sc–As–Sc 80 to 160°). Through its 1 As, Sc2 shares corners with 4 Sc (Sc–As–Sc 80°). That count leaves out Zr and Sb.", "The formation energy is relative to hcp Sc (ferromagnetic in r²SCAN, unlike the real metal; the moments lower that metal by about 40 meV per Sc atom), ω-Zr (lower in r²SCAN than its usual form), rhombohedral Sb and black As (not its usual form)."]}, "run_times": {"relaxation_and_ground_state": ["The learned potential PET-MAD, first guess at the structure, which DFT may not use (6 atoms): 10 s on 4 vCPUs (AMD EPYC).", "r²SCAN single point, 19 runs: from 11 s (6 atoms, 288 k-points, light settings) to 1.7 min (6 atoms, 800 k-points, spin-polarised) on 4 vCPUs (Intel Xeon), summing to 13 min.", "r²SCAN single point (12 atoms, 144 k-points, spin-polarised, light settings): 26 s on 16 vCPUs (Intel Xeon).", "r²SCAN relaxation, 2 runs (6 atoms, 400 k-points, spin-polarised, 6 steps): 33 to 50 s each on 16 vCPUs (Intel Xeon).", "r²SCAN single point with band energies (6 atoms, 400 k-points, bands at 172 k-points): 37 s on 4 vCPUs (Intel Xeon).", "r²SCAN single point with density of states (6 atoms, 147 k-points, 1,176-point k-mesh for the density of states): 18 s on 4 vCPUs (Intel Xeon).", "r²SCAN+SOC single point with density of states (6 atoms, 147 k-points, 1,176-point k-mesh for the density of states): 21 s on 16 vCPUs (Intel Xeon).", "Together these used 91 vCPU-minutes."]}}